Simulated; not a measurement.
{"formula": "CsTiGeI6", "space_group": "C2", "property": "refractive index and optical absorption", "method": {"name": "r²SCAN+U+rVV10 by independent particles, moved to HSE06's gap, without excitons, local fields, phonons or spin–orbit coupling", "program": "dft", "known_error": "We have no test on magnets, and in our tests on 54 other crystals with direct gaps over 1.2 eV, it missed the refractive index measured below the gap by 3% on average."}, "notes": ["In a magnet one shift for all transitions is crude, and those within an ion's own shell, which colour many such crystals, are missing. If p, d or f levels of I form a band edge, spin–orbit coupling mixes them, which can brighten a weak or forbidden transition, though not one that parity forbids, and can shrink the spread between polarisations.", "HSE06 can hold up moments and open a false gap in a compound that is really a metal, as many with one d electron or a mixed valence are.", "The onsets share the error of HSE06's gap. In our tests on 44 magnetic insulators of 3d metals, HSE06 missed the measured gap, mostly an edge of absorption, by 0.7 eV on average, and was usually too wide.", "Coordinates of k are in the reciprocal axes of the conventional cell.", "The remaining notes are on the crystal's structure and ground state.", "The crystal's structure is within 0.1 Å of space group P312.", "In our tests on five chlorides and bromides, the gap in r²SCAN with a U was up to 1.5 eV too narrow.", "r²SCAN+U+rVV10 can choose the wrong magnetic order, or give one to a crystal that really has none.", "A U can give moments to a compound with one d electron that really has none, as it does the metal SrVO₃, and VO₂, whose ions really pair.", "With a U, an order of the d orbitals can distort a crystal far more than it really does."], "caution": "The crystal's structure or ground state is in some doubt; see the notes after the results.", "structure": {"cell": {"a": 7.444, "b": 12.913, "c": 8.58, "beta": 90.12}, "sites": [["Cs", "2a", 0, 0, 0], ["Ti", "2b", 0, 0.6662, 0.5], ["Ge", "2b", 0, 0.3309, 0.5], ["I", "4c", 0.1378, 0.5079, 0.6922], ["I", "4c", 0.1682, 0.816, 0.6909], ["I", "4c", 0.1898, 0.1778, 0.6933]], "relaxed_in": "r²SCAN+U+rVV10 (U = 1.4 eV on Ti)", "starting_structure": "a calculated one from the Alexandria database"}, "values": {"refractive_index_at_long_wavelengths": 2.15, "electronic_permittivity": 4.62, "refractive_index_at_589_nm": 2.62, "refractive_index_at_589_nm_by_polarisation": {"at 3° from c": 2.19, "nearly perpendicular to the bc plane": 2.63, "along b": 2.99}, "birefringence_at_long_wavelengths": 0.144, "birefringence_at_589_nm": 0.802, "abbe_number": null, "onset_of_direct_absorption_at_1_per_μm_eV": 2.06, "onset_above_band_gap_eV": 0.11, "onset_of_direct_absorption_at_10_per_μm_eV": 3.02, "direct_absorption_at_589_nm_per_μm": 4.5, "efficiency_of_an_ideal_solar_cell_0.5_μm_thick_by_direct_absorption_percent": 19.4}, "ground_state": {"method": "r²SCAN+U+rVV10", "program": "dft", "energy_above_hull_meV_per_atom": 62, "magnetic_order": "ferromagnetic", "kind_of_order_is_decided_in_this_method": false}, "notes_on_the_results": {"notes": ["Every transition is moved up by 0.70 eV, which makes the least direct gap 2.06 eV, as in HSE06. The band gap in HSE06 is 1.95 eV, and without phonons nothing is absorbed between the two.", "The transition across r²SCAN+U+rVV10's least direct gap, at the zone-boundary point k = (0, 0, 0.5), is weak: its Kane energy 2|p|²/m is 0.11 eV, as a mean over polarisations. The first transition at that point whose mean Kane energy is 1 eV or more lies 2.02 eV higher.", "Some polarisation reaches 1 per μm at 2.06 eV, and at 2.92 eV all of them do, a spread of 0.86 eV. The first polarisation lies along b and the last at 17° from c, 90° apart.", "Up to 9 eV, the mean ε₂, smoothed by 0.1 eV, has peaks of 1.4 at 2.2 eV, 2.6 at 3.1 eV, 6.6 at 4.6 eV and 6.7 at 5.7 eV.", "Light of 589 nm lies above the direct gap, so the index there is the real part of a complex one, which we haven't tested and which can change fast with the wavelength. The mean index doesn't rise from 656 nm to 486, where it is 2.35 and 2.32, so it has no Abbe number.", "Sunlight (AM1.5G) offers 15.7 mA/cm² above the band gap of 1.95 eV, of which a film 500 nm thick on a mirror, with no reflection at its front, absorbs 12.8 by direct transitions. With only the radiative loss of a perfect absorber with that gap, a film's efficiency would be 19.4%.", "The remaining notes are on the crystal's structure and ground state.", "The crystal's relaxation began in space group P312 with 9 atoms in the primitive cell, and didn't keep that symmetry.", "The magnetic order is undecided, since the lowest states are too close to rank with confidence. The spins lie 7.4 Å or more apart and hardly couple, so they would be paramagnetic at all but the lowest temperatures.", "The gap depends on the order: in r²SCAN+U+rVV10 and on the same k-points, another state, with opposed spins and no net moment, has a gap that is 0.07 eV wider."]}, "run_times": {"this_property": ["HSE06 single point with band energies (9 atoms, 3×3×3 k-mesh, bands at 6 k-points, spin-polarised): 3.7 min on 16 vCPUs (Intel Xeon).", "r²SCAN+U+rVV10 single point with independent-particle optics (9 atoms, 108 k-points, 142 bands, k·p interpolation between the k-points, spin-polarised): 1.9 min on 16 vCPUs (Intel Xeon).", "r²SCAN+U+rVV10 single point with independent-particle optics (9 atoms, 108 k-points, 1 k-point for the optics, 23 empty bands, spin-polarised): 90 s on 16 vCPUs (Intel Xeon).", "Together these used 1.9 vCPU-hours."]}}